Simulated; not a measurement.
{"formula": "La3CuGeSe7", "space_group": "P6_3", "property": "point defect", "of": {"defect": "V on Cu's site"}, "method": {"name": "r²SCAN+rVV10 supercell at one k-point, searched from several starting structures in PBEsol, corrected for its size, and set against HSE06's band edges", "program": "VASP 6.6.1, with our DFT code for the band edges and the permittivity, and pydefect 0.10.1 for the correction", "known_error": "Twenty-nine levels of Ti to Cu, nearly all in tetrahedral semiconductors, were 0.2 eV from measured ones on average, but both in gaps of over 3.5 eV were 0.8 too high; formation energies were 0.5 eV off for Schottky and Frenkel pairs, nearly all in halides, and a like calculation of neutral oxygen vacancies was 0.8 eV off."}, "notes": ["Charges from +4 to −4 were calculated, in a supercell of 48 atoms whose images lie 10.7 Å apart. There, at one mean-value k-point, away from Γ, VASP relaxed 48 defect structures with PBEsol, and then, with r²SCAN+rVV10, the best at each charge that the defect held. A relaxation stops, often at its first step in the second functional, once it is predicted to gain under 4 meV more in the first or 8 meV in the second, and that gain is counted. One that runs out of steps may have up to 50 meV left. The size correction (after Kumagai and Oba) uses a static permittivity of 15.0 to 16.9 by axis.", "Where V has a partly filled d or f shell, its levels are less sure, since r²SCAN misplaces such a shell. Much of the conduction-band bottom lies on La, whose 4f levels r²SCAN+rVV10 misplaces, so the defect's levels are less sure than usual.", "Only the nearest neighbours are listed, so longer bonds may be left out.", "The remaining notes are on the crystal's structure and ground state.", "r²SCAN+rVV10 puts Cu's and Ag's filled d levels too high, so such a compound's gap is typically 0.6 to 1.1 eV too narrow, and can close."], "values": {"stable_charges": null, "transition_levels": null, "formation_energy_with_fermi_level_at_valence_band_top_eV": null, "formation_energy_with_fermi_level_in_mid_gap_eV": null}, "structure": {"cell": {"a": 10.718, "c": 6.154}, "sites": [["La", "6c", 0.1306, 0.3562, 0], ["Cu", "2a", 0, 0, 0.0274], ["Ge", "2b", "1/3", "2/3", 0.4147], ["Se", "2b", "1/3", "2/3", 0.7924], ["Se", "6c", 0.0926, 0.2524, 0.5165], ["Se", "6c", 0.1006, 0.5797, 0.2644]], "relaxed_in": "r²SCAN+rVV10", "starting_structure": "a measured one from the Crystallography Open Database"}, "ground_state": {"method": "r²SCAN+rVV10", "program": "our DFT code", "energy_above_hull_meV_per_atom": 0, "magnetic_order": "none"}, "notes_on_the_results": {"notes": ["Each charge that seems stable turns on an energy that this method can't give, so none of the numbers below is settled.", "The band edges are HSE06's, by our DFT code, 2.1 eV apart. Aligned by the mean electrostatic potential, HSE06's valence-band top lies 0.34 eV below r²SCAN+rVV10's, and its conduction-band bottom 0.27 eV above r²SCAN+rVV10's, whose gap is 1.54 eV with the supercell's settings. Unless it is said below, a deep level stays put while those edges move, so its depth changes by that edge's shift.", "As the Fermi level rises through the gap, the defect's charge goes from +2 to +1, then −3. (+2/+1) lies 0.57 eV above the valence-band top and 1.57 eV below the conduction-band bottom. (+1/−3) isn't settled: at a charge of 0, a further electron may well be held like the one before it, but this method can't show by how much. The charge of +1 may not be stable at all, since the state at a charge of −1 may lie lower. The charge of −3 may not be stable at all, since the state at a charge of 0 may lie lower.", "At a charge of +2, with two unpaired electrons and 92% of the atoms' spin on one V, it has 6 Se at 2.56 to 2.84 Å and 1 Cu at 2.57 Å, where Cu had 3 Se at 2.37 Å, and lies 1.3 Å off the site, and one Cu atom has moved 0.8 Å away from the defect's site. At a charge of +1, with three unpaired electrons and 94% of the atoms' spin on one V, it has 1 Cu at 2.59 Å and 6 Se at 2.64 to 2.87 Å, where Cu had 3 Se at 2.37 Å, and lies 1.3 Å off the site, and one Cu atom has moved 0.8 Å away from the defect's site. At a charge of −3, with three unpaired electrons and 94% of the atoms' spin on one V, it has 1 Cu at 2.61 Å and 6 Se at 2.64 to 2.81 Å, where Cu had 3 Se at 2.37 Å, and lies 1.4 Å off the site, and one Cu atom has moved 0.9 Å away from the defect's site.", "Formation energy: 0.57 eV with the Fermi level in mid-gap (−1.08 eV at the valence-band top and 0.06 eV at the conduction-band bottom), under the conditions of growth that favour the defect most, with chemical potentials, counted from the elements at 0 K, of −1.67 eV for V and −0.58 eV for Cu, in equilibrium with elemental Ge, solid La₂Se₃ (structure by analogy), solid La₆Ge₃Se₁₄ (structure by analogy) and solid V₃Se₄ from the Materials Project. Where the energy is below zero, the defect would form until it had moved the Fermi level.", "At a charge of +2 the defect can capture an electron from the conduction-band bottom, which frees 1.57 eV. The atoms then move, by 2.1 amu^½ Å in mass-weighted distance, and give 0.24 eV to phonons, so the emission peaks at 1.34 eV. Of that relaxation, 0.10 eV is the correction for the cell's size, mostly for the ions' polarisation beyond it. The motion and its forces are only those within the cell. By the forces that set off that motion, the phonons' mean energy is 20 meV, and so the Huang–Rhys factor is 12. That makes the band 0.16 eV wide at half its height in the cold, and 0.27 eV at 300 K. The two states' parabolas cross 1.9 eV up, which is the classical barrier to capture without light. Any error in HSE06's gap passes into these energies.", "These further numbers aren't settled. By r²SCAN+rVV10's own states, at +4, +3, +2, +1, 0, −2, −3 and −4, (+1/−3) lies 0.39 eV below the conduction-band bottom, and (+1/0) lies 1.33 eV inside the conduction band."]}, "run_times": {"this_property": ["Our DFT code, r²SCAN single point (24 atoms, 36 k-points): 44 s on 4 vCPUs (AMD EPYC).", "Our DFT code, r²SCAN single point (24 atoms, 96 k-points): 24 s on 16 vCPUs (AMD EPYC).", "Our DFT code, r²SCAN single point with band energies, 2 runs (24 atoms, 36 k-points): 26 s (bands at 18 k-points) and 40 s (bands at 38 k-points) on 16 vCPUs (AMD EPYC).", "Our DFT code, HSE06 single point with band energies (24 atoms, 36 k-points, bands at 4 k-points): 9.7 min on 32 vCPUs (AMD EPYC).", "Our DFT code, r²SCAN single point with band energies (24 atoms, 45 k-points, bands at 4 k-points): 46 s on 4 vCPUs (AMD EPYC).", "Our DFT code, r²SCAN DFPT Γ-point phonons, permittivity and Born charges with their ground state (24 atoms, 45 k-points, further k-points of its own for the field's response): 3.2 min on 16 vCPUs (AMD EPYC).", "pydefect, finite-size charge corrections, 53 runs: 2 to 3 s each on 4 vCPUs, summing to 1.8 min.", "Its runs, timed or not, include those on the perfect crystal, and any on an element, but not those behind its hull of competing phases."]}}